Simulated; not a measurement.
{"formula": "SbSCl", "space_group": "Pnma", "property": "band gap", "method": {"name": "HSE06, without phonons or spin–orbit coupling, but for the values that name the coupling", "program": "dft", "known_error": "In our tests on 150 semiconductors to which it gave 1 to 4 eV, HSE06 missed the measured gap by 0.3 eV on average, and was up to about 1 eV too narrow in ionic ones."}, "notes": ["HSE06's band edges were sought on its k-mesh, at points where the ground state's bands lie at or near their edges, and where its own levels pointed to a narrower gap. So a place that symmetry doesn't fix is usually taken from those bands, and is only rough.", "The change that spin–orbit coupling makes to the gap is from HSE06 made self-consistent with it.", "In our tests on 16 gaps under 4 eV, HSE06 with the coupling was 0.2 eV narrower than measured on average, and it can be 1 eV narrower in an ionic crystal.", "Coordinates of k are in the reciprocal axes of the conventional cell."], "structure": {"cell": {"a": 7.954, "b": 3.877, "c": 9.83}, "sites": [["Sb", "4c", 0.1206, 0.25, 0.1356], ["S", "4c", 0.3284, 0.25, 0.4563], ["Cl", "4c", 0.0195, 0.25, 0.6929]], "relaxed_in": "r²SCAN+rVV10", "starting_structure": "a calculated one from the Open Quantum Materials Database"}, "values": {"band_gap_eV": 2.32, "gap_type": "indirect", "valence_top_at": "near k = (0, 0.19, 0)", "conduction_bottom_at": "Γ", "least_direct_gap_eV": 2.51, "least_direct_gap_at": "Γ", "band_gap_with_spin_orbit_eV": 2.21, "least_direct_gap_with_spin_orbit_eV": 2.4}, "ground_state": {"method": "r²SCAN+rVV10", "program": "dft", "energy_above_hull_meV_per_atom": 0, "band_gap_eV": 1.86, "band_gap_with_spin_orbit_eV": 1.75, "magnetic_order": "none"}, "run_times": {"this_property": ["HSE06 single point with band energies (12 atoms, 32 k-points, bands at 2 k-points): 18 s on 16 vCPUs (AMD EPYC).", "HSE06 single point (12 atoms, 20 k-points): 10 s on 16 vCPUs (AMD EPYC).", "HSE06+SOC single point (12 atoms, 20 k-points): 59 s on 16 vCPUs (AMD EPYC).", "Together these used 23 vCPU-minutes."]}}